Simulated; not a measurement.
{"formula": "Ba2NpO5", "space_group": "C2/c", "property": "orbital make-up of the electronic states", "method": {"name": "r²SCAN+U (U = 1 eV on Np), with Löwdin's projections of the states", "program": "dft", "known_error": "We haven't tested it with a U on an f shell, and without a U another choice of orbitals often changes a share by 10 to 60% of itself, and typically moves a centre by 0.1 eV, or by 0.3 for an early metal's d and 0.7 for a metal's p."}, "notes": ["The DFT code projects the states on free atoms' orbitals, made orthogonal by Löwdin's method, and our own script averages over energy, so counts and shares are approximate.", "A shell's centre is the mean energy of the middle 80% of its filled states, over all its element's atoms, and its marks are the means around their 10% and 90% points. Its count includes its share of the bonds, so a formally empty shell has one too.", "What a shell has below the lowest energy that is counted, as in the 2s bands of N, O and F, is left out, so its count can be short.", "Energies are from the valence-band top, and states are counted down to −12 eV, or −17 for Ba 5p. A shell may have gaps between its marks, so its centre is a mean and needn't be a level. Weight in a distant band can pull a mark far out, and the centre too.", "The U lowers the filled states of the shell that it acts on and raises the empty ones, so these figures depend on its size.", "In reality the 5f states of Np are much changed by spin–orbit coupling and by correlation, which are left out, so their figures are only a rough guide.", "The shares of the highest filled and the lowest empty state are means over any states that are degenerate with them. Those within 0.3 eV can differ, since a flatter band nearby can outweigh that state.", "The rest of the states lies in shells that aren't named, such as most elements' outer s, or in no orbital, as between the atoms. Most metals' empty p shells aren't projected on, so their neighbours' counts and shares take in part of that weight.", "The empty d shell of Ba is projected on for the shares, and not for the counts.", "The d shells of Ba and Np are wide enough to take in part of the neighbours' states, so their weight in the filled states can be too high.", "These states are calculated without spin–orbit coupling, which would split Ba 5p.", "The remaining notes are on the crystal's structure and ground state.", "The ground state's moments on neptunium are the spins alone, without the orbital moments that spin–orbit coupling brings. The real moments on neptunium, and their order, may be quite different, or they may vanish.", "With spin–orbit coupling a gap in r²SCAN+U is usually too narrow, so it needn't be nearer the real one than the gap without.", "r²SCAN+U can choose the wrong magnetic order, or give one to a crystal that really has none."], "caution": "The crystal's structure or ground state is in some doubt; see the notes after the results.", "structure": {"cell": {"a": 12.176, "b": 5.971, "c": 8.443, "beta": 109.88}, "sites": [["Ba", "8f", 0.1666, 0.4651, 0.3317], ["Np", "4a", 0, 0, 0], ["O", "4e", 0, 0.1106, 0.25], ["O", "8f", 0.1279, 0.2198, 0.0335], ["O", "8f", 0.1288, 0.2358, 0.5926]], "relaxed_in": "r²SCAN+U (U = 1 eV on Np)", "starting_structure": "a calculated one from the Alexandria database"}, "values": {"filled_shells": {"Ba 5p": {"electrons_per_atom": 5.9, "centre_eV": -10.52, "lower_mark_eV": -11.0, "upper_mark_eV": -9.5}, "Np 6d": {"electrons_per_atom": 1.7, "centre_eV": -2.79, "lower_mark_eV": -4.0, "upper_mark_eV": -2.0}, "Np 5f": {"electrons_per_atom": 3.6, "centre_eV": -1.12, "lower_mark_eV": -2.3, "upper_mark_eV": 0.0}, "O 2p": {"electrons_per_atom": 4.8, "centre_eV": -1.74, "lower_mark_eV": -3.1, "upper_mark_eV": -0.5}}, "shares_within_0.3_eV_of_the_valence_band_top_percent": {"Np 5f": 52, "O 2p": 41, "Ba 5d": 2, "the rest": 5}, "shares_within_0.3_eV_of_the_conduction_band_bottom_percent": {"Np 5f": 86, "O 2p": 9, "Ba 5d": 2, "the rest": 2}, "shares_of_the_highest_filled_state_percent": {"Np 5f": 93, "O 2p": 6, "the rest": 1}, "shares_of_the_lowest_empty_state_percent": {"Np 5f": 87, "O 2p": 7, "Ba 5d": 4, "the rest": 2}}, "ground_state": {"method": "r²SCAN+U", "program": "dft", "energy_above_hull_meV_per_atom": 0, "magnetic_order": "antiferromagnetic"}, "notes_on_the_results": {"notes": ["The highest energy at which Ba 5p holds most of the states is −10.05 eV, and the next band begins 6.45 eV above that.", "The remaining notes are on the crystal's structure and ground state.", "The electrons with a U may settle in several states, and this is the lowest that a search found in this cell."]}, "run_times": {"this_property": ["r²SCAN+U single point with density of states, 2 runs (16 atoms, 100 k-points, 847-point k-mesh for the density of states, spin-polarised): 3.3 to 3.8 min each on 16 vCPUs (Intel Xeon).", "Of these, the runs added for the analysis of the shells (methods run: r²SCAN+U) used 61 vCPU-minutes.", "Of these, the runs added for the analysis of the band edges (methods run: r²SCAN+U) used 53 vCPU-minutes.", "A calculation may also rest on runs that weren't added for it."]}}